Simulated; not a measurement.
{"formula": "TlOH", "space_group": "P2_1", "property": "relaxed structure and formation energy", "method": {"name": "r²SCAN+rVV10", "program": "our DFT code", "known_error": "On layered crystals in our tests, it missed measured formation enthalpies by 0.08 eV per atom and volumes by 1.9% on average. Its competing phases and elements may have used any of our builds. Put on one zero, their energies agreed within 0.13 meV per atom in nine of ten, but about one magnetic run in fifty ended in another state."}, "notes": ["The values with spin–orbit coupling rest on a further run, with no atom moved. All the others leave it out. In our tests on six compounds, our DFT code and VASP differed by 0.01 eV per atom on average in the coupling's effect on the formation energy.", "The hull is built from a list of measured and predicted phases of these elements, in the same method. Most of those were relaxed by a learned potential and then loosely by DFT, which in a few left the potential's cell as it was.", "Without spin–orbit coupling, which lowers free atoms of Tl, Pb, Bi and Po, the cohesive energy is too high.", "The formation energy leaves out zero-point energy, which matters with so much hydrogen.", "The formation energy is relative to hcp Tl, O₂ molecules and H₂ molecules.", "The gap in r²SCAN+rVV10 is typically 20 to 30% too narrow, by our tests.", "With spin–orbit coupling a gap in r²SCAN+rVV10 is usually too narrow, so it needn't be nearer the real one than the gap without."], "caution": "Some of these results are doubtful; see the notes after them.", "values": {"formation_energy_eV_per_atom": -0.886, "energy_above_hull_meV_per_atom": 0, "cohesive_energy_eV_per_atom": 3.4, "band_gap_eV": 1.58, "gap_is_direct": false, "least_direct_gap_eV": 2.64, "density_g_per_cm3": 7.68, "volume_Å3_per_atom": 15.96, "magnetic_order": "none", "formation_energy_with_spin_orbit_eV_per_atom": -0.844, "band_gap_with_spin_orbit_eV": 1.37, "least_direct_gap_with_spin_orbit_eV": 2.35, "dimensions_of_bonding": 2, "is_polar": true, "nearest_neighbours_Å": {"O–H": 0.97, "Tl–O": 2.44}, "neighbours": {"Tl": "3 O (1 at 2.44, 1 at 2.49 and 1 at 2.50 Å) [TlO₃ trigonal pyramid]", "O": "1 H at 0.97 Å and 3 Tl (1 at 2.44, 1 at 2.49 and 1 at 2.50 Å)", "H": "1 O at 0.97 Å, facing 1 O at 2.67 Å (O–H···O 116°)"}, "shortest_distances_of_other_pairs_Å": {"Tl–Tl": 3.6}, "lowest_mixture_of_other_formulas": [{"formula": "TlOH·H2O", "space_group": "Cmc2_1", "share_of_atoms": 0.667, "formation_energy_eV_per_atom": -0.982, "structure_is_from": "our own calculations"}, {"formula": "Tl2O", "space_group": "R-3m", "share_of_atoms": 0.333, "formation_energy_eV_per_atom": -0.68, "structure_is_from": "the Materials Project"}], "energy_above_that_mixture_meV_per_atom": -5}, "measured": ["Measured on TlOH (phase not stated): density 7.4 g/cm³.", "Measured on TlOH (phase not stated): density 7.44 g/cm³ (298 K).", "Measured on Tl(OH) (phase not stated): formation enthalpy -56.9 kcal/mol (298 K).", "Measured on TlOH (phase not stated): formation enthalpy -57.1 kcal/mol (298 K)."], "structure": {"cell": {"a": 3.596, "b": 5.452, "c": 4.885, "beta": 90.96}, "sites": [["Tl", "2a", 0.2425, 0, 0.311], ["O", "2a", 0.2612, 0.6505, 1.0006], ["H", "2a", 0.2772, 0.5155, 0.1289]], "relaxed_in": "r²SCAN+rVV10", "before_relaxation": {"source": "a calculated one from the Alexandria database", "space_group": "P2_1", "cell": {"a": 3.837, "b": 4.954, "c": 5.969, "beta": 97.21}, "sites": [["Tl", "2a", 0.2048, 0, 0.2825], ["O", "2a", 0.3068, 0.6852, 0.9698], ["H", "2a", 0.4031, 0.5177, 0.0427]]}}, "notes_on_the_results": {"notes": ["DFT reaches this structure both by itself and after a learned potential has taken the relaxation's first steps. No distortion of lower symmetry was looked for, except any that an order of spins or orbitals brings, so the crystal may be unstable against one.", "The crystal's relaxation moved far from the starting structure.", "Through its 3 O, Tl shares corners with 6 Tl (Tl–O–Tl 92 to 131°).", "The strongest bonds, judged by their lengths, form layers, and the shortest contact between those is Tl–H at 3.21 Å. Between atoms other than H it is Tl–Tl at 3.74 Å.", "No moments survive from a start with parallel spins.", "The band gap is indirect, from a point near k = (0.28, 0, 0.02) to the zone-boundary point k = (0.5, 0.5, 0). The least direct gap lies at a point near k = (0.48, 0.43, 0.03). Here k is in the reciprocal axes of the conventional cell."]}, "run_times": {"relaxation_and_ground_state": ["The learned potential PET-MAD, first guess at the structure, which DFT may not use (6 atoms): 12 s on 4 vCPUs (AMD EPYC).", "Our DFT code, r²SCAN+rVV10 single point, 3 runs (6 atoms): from 9 s (60 k-points) to 19 s (90 k-points, spin-polarised) on 4 vCPUs (Intel Xeon), summing to 39 s.", "Our DFT code, r²SCAN+rVV10 relaxation, 4 runs (6 atoms): from 9 s (60 k-points, 2 steps) to 25 s (90 k-points, 10 steps) on 4 vCPUs (Intel Xeon), summing to 71 s.", "Our DFT code, r²SCAN+rVV10 relaxation (6 atoms, 400 k-points, 2 steps): 7 s on 16 vCPUs (Intel Xeon).", "Our DFT code, r²SCAN+rVV10 single point with band energies, 4 runs (6 atoms, 112 k-points): from 13 s (bands at 40 k-points) to 23 s (bands at 199 k-points) on 4 vCPUs (Intel Xeon), summing to 63 s.", "Our DFT code, r²SCAN+rVV10+SOC single point with band energies (6 atoms, 60 k-points, bands at 17 k-points): 14 s on 4 vCPUs (Intel Xeon).", "Our DFT code, r²SCAN+rVV10+SOC single point with band energies (6 atoms, 60 k-points, with a search for the band edges over many further k-points): 6 s on 16 vCPUs (Intel Xeon).", "Together these used 17 vCPU-minutes."]}}